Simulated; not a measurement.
{"formula": "Li2SrNpF8", "space_group": "C2", "property": "Mössbauer parameters", "of": {"nucleus": "237Np"}, "method": {"name": "r²SCAN", "program": "dft", "known_error": "In our tests its isomer shifts missed 6 measured ones by 6 mm/s on average, of a range of 92."}, "notes": ["The parameters are for atoms at rest. They are calculated with harder PAW data than usual. Velocities are for the γ ray of 59.54 keV. They are calculated without the U, on the structure and in the magnetic order that r²SCAN+U gave. The coupling is eQVzz, for the ground level's tabulated quadrupole moment Q of +3886 mb (Stone, IAEA, INDC(NDS)-0833, 2021).", "The isomer shift is against NpAl₂, from the density at the nucleus by a straight line that is fitted to the measured shifts of 6 sites. So few sites, of which only one is in a metal, make the known error itself unsure. The one of Np(VI) was missed by 16 mm/s when it was left out of the fit. We haven't compared this nucleus's calculated couplings with measured ones.", "Spin–orbit coupling is left out, which can move the gradients at and beside Np. In our tests it moved some heavy elements' by next to nothing, and Bi's in Bi₂Se₃ by over half.", "The gradients are those of the magnetic state, whose order, uneven filling of the orbitals or slight distortion can give a site a gradient or an asymmetry that the structure's symmetry forbids.", "The remaining notes are on the crystal's structure and ground state.", "The ground state's moments on neptunium are the spins alone, without the orbital moments that spin–orbit coupling brings. The real moments on neptunium, and their order, may be quite different, or they may vanish.", "With spin–orbit coupling a gap in r²SCAN+U is usually too narrow, so it needn't be nearer the real one than the gap without.", "r²SCAN+U can choose the wrong magnetic order, or give one to a crystal that really has none."], "caution": "The crystal's structure or ground state is in some doubt; see the notes after the results.", "values": {"sites": {"Np": {"isomer_shift_mm_per_s": -6, "quadrupole_coupling_mm_per_s": null}}}, "structure": {"cell": {"a": 7.392, "b": 11.372, "c": 5.22, "beta": 134.13}, "sites": [["Li", "2a", 0, 0, 0], ["Li", "2b", 0, 0.2363, 0.5], ["Sr", "2a", 0, 0.4931, 0], ["Np", "2b", 0, 0.7464, 0.5], ["F", "4c", 0.1364, 0.9044, 0.8652], ["F", "4c", 0.1644, 0.3133, 0.3862], ["F", "4c", 0.2258, 0.5827, 0.5815], ["F", "4c", 0.2241, 0.6689, 0.0519]], "relaxed_in": "r²SCAN+U (U = 1 eV on Np)", "starting_structure": "a calculated one from the Alexandria database"}, "ground_state": {"method": "r²SCAN+U", "program": "dft", "energy_above_hull_meV_per_atom": 8, "magnetic_order": "ferromagnetic", "kind_of_order_is_decided_in_this_method": false}, "notes_on_the_results": {"notes": ["At Np the calculation gives a quadrupole coupling eQVzz of −31.58 mm/s, from Vzz = −16.1 along b and η = 0.43, with Vzz in 10²¹ V/m².", "No quadrupole coupling is given as a value, since the f shell may be partly filled, and this calculation can't be relied on for which of its orbitals are filled.", "No hyperfine field is given, since at Np it usually comes mostly from the 5f electrons' orbital moment, which needs spin–orbit coupling.", "The remaining notes are on the crystal's structure and ground state.", "The magnetic order is undecided, since the lowest states are too close to rank with confidence.", "The electrons with a U may settle in several states, and this is the lowest that a search found in this cell. An order of f orbitals can distort a crystal far more here than it really does."]}, "run_times": {"this_property": ["r²SCAN single point (12 atoms, 60 k-points, spin-polarised): 59 s on 4 vCPUs (Intel Xeon).", "r²SCAN single point (12 atoms, 245 k-points, spin-polarised): 36 s on 16 vCPUs (Intel Xeon).", "r²SCAN single point with electric field gradients (12 atoms, 245 k-points, spin-polarised, 800 eV cutoff): 42 s on 16 vCPUs (AMD EPYC).", "Together these used 25 vCPU-minutes."]}}